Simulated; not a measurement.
{"formula": "Ag2CdSnSe3S", "space_group": "Cm", "property": "quasiparticle band gap", "method": {"name": "G₀W₀ from HSE06 with the DFT code's correction for the incomplete basis, without phonons or spin–orbit coupling, but for the values that name the coupling", "program": "The DFT code, with the basis correction from", "known_error": "In our tests on 27 compounds of Ag, G₀W₀ from HSE06 with the basis correction and the self-energy's diagonal alone missed 14 measured band gaps by 0.3 eV on average (by 11% in the median) and by 0.8 at worst, and was too wide in 13 and too narrow in 1. It lay from 0.01 eV above to 1.25 eV above the 13 measured optical gaps, which excitons can lower, and differed from them by 20% in the median. Spin–orbit coupling was included in 1 of those tests."}, "notes": ["For the gap with spin–orbit coupling, each band edge is moved as the coupling moves it in r²SCAN."], "structure": {"cell": {"a": 8.29, "b": 8.4, "c": 7.368, "beta": 123.9}, "sites": [["Ag", "4b", 0, 0.2329, 0], ["Cd", "2a", 0.4971, 0, 0.4806], ["Sn", "2a", 1.0028, 0, 0.4867], ["Se", "2a", 0.6324, 0, 0.2278], ["Se", "4b", 0.1202, 0.2434, 0.7351], ["S", "2a", 0.1245, 0, 0.253]], "relaxed_in": "r²SCAN+rVV10", "starting_structure": "a calculated one from the Open Quantum Materials Database"}, "values": {"band_gap_eV": 1.26, "gap_type": "direct", "valence_top_at": "Γ", "conduction_bottom_at": "Γ", "least_direct_gap_eV": 1.26, "numerical_error_eV": 0.25, "quasiparticle_weight_at_valence_top": 0.76, "quasiparticle_weight_at_conduction_bottom": 0.79, "gap_between_the_same_states_in_HSE06_eV": 0.82, "gap_between_the_same_states_with_bare_exchange_eV": 6.3, "band_gap_with_spin_orbit_eV": 1.23, "least_direct_gap_with_spin_orbit_eV": 1.23}, "ground_state": {"method": "r²SCAN+rVV10", "program": "dft", "energy_above_hull_meV_per_atom": 18, "band_gap_eV": 0.24, "band_gap_with_spin_orbit_eV": 0.21, "magnetic_order": "none"}, "notes_on_the_results": {"notes": ["On 72 k-points, with the screening and the empty bands cut off at 100 eV, G₀W₀'s gap is an unconverged 0.97 eV between the final edge states. Extrapolating the mesh, from 32 and 72 points, changes that by +0.06 eV. The DFT code's own correction for the incomplete basis, taken from two further runs on that finer mesh, one without it and one with it and with the program's own choice of bands and screening cutoff, changes it by +0.23 eV. The numerical error is about ±0.25 eV, mostly from the basis. The basis's share of that error isn't measured for this crystal, but is taken as 40% of the correction, and at least 0.25 eV.", "The compact d levels of Ag converge very slowly with the basis in GW, so where they form a band edge, the gap rests on the DFT code's correction for that basis, and may be off by a few tenths of an eV.", "With the coupling, r²SCAN's least direct gap is 0.25 eV. Its bands are taken not to be inverted, since the states on the gap's two sides don't exchange their weights on the elements.", "As is usual, this G₀W₀ takes only the self-energy's diagonal, and linearises the quasiparticle equation. The weights Z are from the runs without the basis correction.", "The DFT code gives the quasiparticle levels and their correction for the basis, and our own scripts extrapolate them in k-points and interpolate them onto a denser mesh of k-points."]}, "run_times": {"this_property": ["G₀W₀@HSE06 quasiparticle energies with their ground state (8 atoms, 32 k-points, 546 bands, 100 eV screening cutoff): 57 s on 16 vCPUs (AMD EPYC).", "G₀W₀@HSE06 quasiparticle energies with their ground state (8 atoms, 72 k-points, 546 bands, 100 eV screening cutoff): 81 s on 60 vCPUs (Intel Xeon).", "r²SCAN+rVV10 single point with band energies, 2 runs (8 atoms, 120 k-points): 15 s (bands at 2 k-points) and 23 s (bands at 30 k-points) on 4 vCPUs (AMD EPYC).", "G₀W₀@HSE06 quasiparticle energies without the basis correction, with their ground state (8 atoms, 72 k-points, 546 bands, 100 eV screening cutoff): 8.6 min on 4 vCPUs (Intel Xeon).", "G₀W₀@HSE06 quasiparticle energies with the basis correction, with their ground state (8 atoms, 72 k-points, 344 bands, 100 eV screening cutoff): 7.4 min on 4 vCPUs (Intel Xeon).", "r²SCAN single point, 2 runs (8 atoms): 12 s (45 k-points) and 30 s (180 k-points) on 4 vCPUs (AMD EPYC).", "r²SCAN single point with band energies (8 atoms, 120 k-points, bands at 172 k-points): 19 s on 16 vCPUs (AMD EPYC).", "r²SCAN single point with band energies, 3 runs (8 atoms): from 14 s (75 k-points, bands at 8 k-points) to 21 s (120 k-points, bands at 5 k-points) on 4 vCPUs (AMD EPYC), summing to 55 s.", "r²SCAN+SOC single point with band energies, 2 runs (8 atoms, 75 k-points): 23 s (bands at 8 k-points) and 28 s (with a search for the band edges over many further k-points) on 16 vCPUs (AMD EPYC).", "Together these used 3.1 vCPU-hours."]}}